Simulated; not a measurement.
{"material": "amorphous Ga₂Zr₂O₇ on Si", "family": "amorphous insulators on silicon, germanium and other cubic channels", "design": {"channel": "Si", "host": "Ga", "guest": "Zr", "share": 0.5, "nitrogen": 0}, "what": "one cell of amorphous Ga₂Zr₂O₇", "formula": "Ga20Zr20O70", "method": "Quenched from the melt with the learned potential PET-MAD, which also gave the vibrations, and relaxed with its cell in r²SCAN (our DFT code). The gap with vibrations is from one snapshot, so its difference from the gap at rest is noisy. A gap is at Γ. It passes over one filled level for every 20 anions, and up to as many empty ones that are spread over fewer than ten atoms. The optical permittivity is from r²SCAN in VASP.", "check_against_measurements": {"summary": "This method failed its check, against internal photoemission from one group on 12 channels and photoemission from seven groups on silicon. Between channels, a change in the insulator's conduction edge over the channel's valence edge was 0.68 eV off (root mean square), where 0.5 was allowed and predicting no change gives 0.70. A change of insulator was 0.69 eV off for electrons, against 0.64, and 0.87 for holes, against 0.92. Without silica, both were about twice as far off as predicting no change. Against internal photoemission, the conduction edges of insulators other than silica lay 0.5 eV too low on silicon, on average, and 0.5 eV too high on germanium. Barriers for holes were 0.7 eV too high on average, and Al₂O₃'s and HfO₂'s on silicon 0.9 to 2.3 eV too high. Nine of the alloy channels weren't compared, SiGe among them. The channel's gap, which the barrier for electrons subtracts, is unchecked, as are the density, the permittivity and the bonds.", "properties": {}}, "caveats": ["By our own rule, a cell is partly crystallised if its cations' strongest Bragg peak is over half a perfect crystal's. Glassy ones have 0.15 to 0.4 of it, and some lie between.", "The hybrid's gaps of these glasses can miss those of real films by about 2 eV either way. Silica's is 9.9 eV against a measured 8.9 (Afanas'ev and Stesmans, 2000)."], "quench_ps": 13.8, "partly_crystallised": false, "density_g_cm3": 4.694, "optical_permittivity_zz": 3.623, "gap_ev": {"r2scan": 3.812, "hse06": 4.902, "dielectric_dependent_pbe0": 5.9, "dielectric_dependent_pbe0_with_vibrations": 5.423}, "cations": {"Ga": {"anions_around": 4.45, "median_bond_angstrom": 1.882}, "Zr": {"anions_around": 6.45, "median_bond_angstrom": 2.133}}, "largest_force_left_ev_angstrom": 0.021, "structure_from_learned_potential": {"lattice_angstrom": [[11.572, 0.0, 0.0], [0.0, 11.572, 0.0], [0.0, 0.0, 11.572]], "sites_fractional": [["Ga", 0.3874, 0.4046, 0.8869], ["O", 0.3055, 0.2069, 0.4622], ["O", 0.1095, 0.7543, 0.2742], ["Zr", 0.0975, 0.7237, 0.0886], ["O", 0.1697, 0.0253, 0.5944], ["Zr", 0.1549, 0.8324, 0.5632], ["O", 0.2176, 0.4811, 0.5726], ["O", 0.5359, 0.9374, 0.6262], ["Zr", 0.7443, 0.6581, 0.4149], ["O", 0.4391, 0.0107, 0.4046], ["O", 0.2079, 0.5383, 0.3315], ["O", 0.508, 0.7472, 0.0623], ["O", 0.0339, 0.4518, 0.4416], ["Zr", 0.0493, 0.5423, 0.6061], ["O", 0.1072, 0.9751, 0.8665], ["Ga", 0.734, 0.1762, 0.4671], ["O", 0.2448, 0.3741, 0.9548], ["Zr", 0.1207, 0.7863, 0.8256], ["O", 0.0403, 0.4795, 0.7621], ["O", 0.65, 0.5044, 0.4492], ["Zr", 0.2043, 0.9849, 0.0429], ["O", 0.7709, 0.0503, 0.564], ["O", 0.8236, 0.7951, 0.4744], ["Zr", 0.3701, 0.6576, 0.9918], ["O", 0.418, 0.3732, 0.3904], ["Ga", 0.0811, 0.396, 0.1599], ["O", 0.045, 0.3588, 0.0084], ["Ga", 0.7386, 0.1351, 0.9197], ["O", 0.9668, 0.7755, 0.8961], ["Zr", 0.3021, 0.6838, 0.3148], ["O", 0.2989, 0.1426, 0.9999], ["O", 0.4387, 0.8177, 0.2869], ["Zr", 0.3438, 0.5923, 0.6464], ["Ga", 0.7885, 0.8262, 0.142], ["Zr", 0.8735, 0.3216, 0.0408], ["O", 0.0616, 0.8976, 0.1048], ["Ga", 0.2012, 0.0534, 0.7509], ["Ga", 0.8336, 0.8586, 0.8754], ["O", 0.8015, 0.4736, 0.0516], ["O", 0.2299, 0.971, 0.2215], ["O", 0.1176, 0.1844, 0.8112], ["O", 0.28, 0.8188, 0.4402], ["Ga", 0.1681, 0.2368, 0.9592], ["O", 0.771, 0.1763, 0.0848], ["O", 0.535, 0.9433, 0.8762], ["Zr", 0.5611, 0.3348, 0.67], ["Ga", 0.8634, 0.5769, 0.1468], ["O", 0.7052, 0.7144, 0.2325], ["O", 0.4656, 0.287, 0.8135], ["O", 0.4676, 0.5909, 0.2629], ["Ga", 0.5691, 0.8931, 0.0246], ["Ga", 0.7731, 0.4389, 0.548], ["O", 0.1703, 0.6762, 0.6818], ["Ga", 0.9924, 0.0993, 0.895], ["O", 0.582, 0.2256, 0.5346], ["O", 0.082, 0.1028, 0.3444], ["Ga", 0.1709, 0.1255, 0.477], ["O", 0.8633, 0.5751, 0.3067], ["O", 0.0971, 0.264, 0.504], ["O", 0.2276, 0.8245, 0.9741], ["O", 0.6387, 0.1497, 0.3349], ["Zr", 0.0369, 0.5985, 0.3452], ["Zr", 0.0525, 0.9403, 0.2807], ["O", 0.7137, 0.3927, 0.6855], ["O", 0.4454, 0.5073, 0.9874], ["O", 0.0406, 0.5509, 0.1588], ["O", 0.6463, 0.1279, 0.7771], ["O", 0.7776, 0.8839, 0.7241], ["Zr", 0.8889, 0.9072, 0.5721], ["Ga", 0.5477, 0.7185, 0.216], ["O", 0.3842, 0.6121, 0.4647], ["O", 0.5964, 0.7452, 0.4392], ["O", 0.2435, 0.8795, 0.7235], ["O", 0.4216, 0.9699, 0.091], ["O", 0.8618, 0.5683, 0.5499], ["Zr", 0.7529, 0.0751, 0.2237], ["O", 0.0688, 0.6833, 0.4926], ["Ga", 0.4389, 0.1323, 0.078], ["Ga", 0.671, 0.9982, 0.6826], ["O", 0.8735, 0.9387, 0.2292], ["Ga", 0.3882, 0.9732, 0.2542], ["O", 0.8532, 0.0165, 0.9058], ["Ga", 0.4923, 0.1198, 0.8438], ["O", 0.7273, 0.8285, 0.9902], ["O", 0.4729, 0.4726, 0.6337], ["O", 0.934, 0.3281, 0.2096], ["O", 0.0746, 0.1252, 0.0358], ["Zr", 0.2281, 0.38, 0.4285], ["O", 0.9118, 0.7227, 0.1173], ["O", 0.1488, 0.322, 0.2781], ["Zr", 0.4666, 0.8442, 0.4784], ["O", 0.8276, 0.3084, 0.476], ["O", 0.4097, 0.7593, 0.6215], ["O", 0.0125, 0.8472, 0.6776], ["O", 0.399, 0.721, 0.8348], ["Zr", 0.9789, 0.2635, 0.3719], ["O", 0.5643, 0.1532, 0.9845], ["O", 0.1574, 0.6284, 0.9386], ["Ga", 0.1538, 0.4835, 0.8683], ["O", 0.3009, 0.5028, 0.7929], ["O", 0.6523, 0.9453, 0.159], ["Ga", 0.4948, 0.5127, 0.4033], ["O", 0.8693, 0.231, 0.8897], ["O", 0.859, 0.1326, 0.3546], ["O", 0.3634, 0.0567, 0.775], ["Zr", 0.419, 0.8739, 0.7568], ["O", 0.4205, 0.1574, 0.2291], ["O", 0.2696, 0.6761, 0.1395], ["Zr", 0.466, 0.1952, 0.3924], ["O", 0.0282, 0.9095, 0.4558]]}, "structure_after_r2scan": {"lattice_angstrom": [[11.27, 0.32, -0.236], [0.32, 11.578, -0.153], [-0.236, -0.153, 11.78]], "sites_fractional": [["Ga", 0.3887, 0.4037, 0.8931], ["O", 0.3186, 0.2092, 0.4773], ["O", 0.1103, 0.7481, 0.2696], ["Zr", 0.0858, 0.7082, 0.0841], ["O", 0.1658, 0.0273, 0.5962], ["Zr", 0.1696, 0.8314, 0.5638], ["O", 0.2324, 0.4868, 0.5772], ["O", 0.5284, 0.931, 0.6293], ["Zr", 0.7496, 0.6525, 0.4243], ["O", 0.4445, 0.0086, 0.4006], ["O", 0.221, 0.539, 0.3361], ["O", 0.5042, 0.7429, 0.0519], ["O", 0.0436, 0.4594, 0.4403], ["Zr", 0.0556, 0.5519, 0.5992], ["O", 0.0912, 0.9734, 0.8681], ["Ga", 0.7431, 0.1765, 0.4706], ["O", 0.2356, 0.3683, 0.9285], ["Zr", 0.1169, 0.7916, 0.823], ["O", 0.0387, 0.49, 0.7508], ["O", 0.6554, 0.5018, 0.4525], ["Zr", 0.2039, 0.9784, 0.0379], ["O", 0.7672, 0.0493, 0.5656], ["O", 0.8335, 0.791, 0.4637], ["Zr", 0.3642, 0.6596, 0.9695], ["O", 0.4219, 0.3743, 0.3932], ["Ga", 0.0819, 0.3895, 0.1709], ["O", 0.0396, 0.348, 0.0232], ["Ga", 0.7215, 0.1353, 0.9321], ["O", 0.9647, 0.7731, 0.8986], ["Zr", 0.3009, 0.6856, 0.3036], ["O", 0.2918, 0.1414, 0.9995], ["O", 0.4425, 0.8124, 0.2822], ["Zr", 0.3553, 0.6021, 0.652], ["Ga", 0.7904, 0.8319, 0.1376], ["Zr", 0.8632, 0.3224, 0.0555], ["O", 0.0726, 0.8823, 0.0997], ["Ga", 0.1841, 0.0541, 0.7546], ["Ga", 0.8248, 0.8578, 0.8727], ["O", 0.7798, 0.4734, 0.0666], ["O", 0.2339, 0.9718, 0.2137], ["O", 0.0926, 0.1816, 0.8159], ["O", 0.268, 0.8333, 0.4159], ["Ga", 0.1548, 0.2375, 0.9583], ["O", 0.7648, 0.1811, 0.0983], ["O", 0.5293, 0.9449, 0.8778], ["Zr", 0.5699, 0.3291, 0.6764], ["Ga", 0.8161, 0.5901, 0.1599], ["O", 0.7024, 0.7068, 0.2214], ["O", 0.4663, 0.2901, 0.812], ["O", 0.4711, 0.5837, 0.2624], ["Ga", 0.5657, 0.8876, 0.0212], ["Ga", 0.7767, 0.4367, 0.5567], ["O", 0.1753, 0.6791, 0.6856], ["Ga", 0.9749, 0.0981, 0.9023], ["O", 0.5894, 0.2292, 0.535], ["O", 0.0966, 0.0993, 0.3527], ["Ga", 0.1848, 0.1275, 0.4867], ["O", 0.8651, 0.5703, 0.31], ["O", 0.1049, 0.2701, 0.5086], ["O", 0.2569, 0.833, 0.9472], ["O", 0.6435, 0.1457, 0.3398], ["Zr", 0.0429, 0.6003, 0.3388], ["Zr", 0.0697, 0.9343, 0.2841], ["O", 0.7239, 0.3881, 0.6892], ["O", 0.4403, 0.5059, 0.9982], ["O", 0.057, 0.5458, 0.1629], ["O", 0.6351, 0.1271, 0.7757], ["O", 0.7804, 0.8851, 0.7203], ["Zr", 0.8937, 0.9078, 0.562], ["Ga", 0.5398, 0.705, 0.2012], ["O", 0.3958, 0.6288, 0.4668], ["O", 0.6015, 0.7472, 0.4498], ["O", 0.2335, 0.8875, 0.7317], ["O", 0.4244, 0.9696, 0.0911], ["O", 0.8614, 0.5678, 0.5558], ["Zr", 0.7587, 0.0754, 0.2272], ["O", 0.0778, 0.6864, 0.4887], ["Ga", 0.4352, 0.1309, 0.0796], ["Ga", 0.6667, 0.999, 0.6784], ["O", 0.8868, 0.9371, 0.2248], ["Ga", 0.3951, 0.9711, 0.2508], ["O", 0.8375, 0.0137, 0.9183], ["Ga", 0.4815, 0.1244, 0.8414], ["O", 0.7243, 0.8218, 0.986], ["O", 0.4827, 0.4735, 0.6374], ["O", 0.9331, 0.3283, 0.2197], ["O", 0.0688, 0.1197, 0.0368], ["Zr", 0.2341, 0.3818, 0.4352], ["O", 0.9044, 0.7108, 0.1206], ["O", 0.1567, 0.3153, 0.287], ["Zr", 0.4588, 0.8431, 0.4739], ["O", 0.836, 0.3061, 0.4816], ["O", 0.367, 0.783, 0.6067], ["O", 0.0167, 0.8467, 0.6707], ["O", 0.42, 0.7112, 0.8095], ["Zr", 0.9856, 0.2596, 0.3756], ["O", 0.5571, 0.1546, 0.984], ["O", 0.1619, 0.6344, 0.9334], ["Ga", 0.1588, 0.4923, 0.8516], ["O", 0.3128, 0.5181, 0.8013], ["O", 0.6577, 0.9465, 0.156], ["Ga", 0.4964, 0.5133, 0.4051], ["O", 0.8485, 0.2304, 0.9043], ["O", 0.8682, 0.1278, 0.3605], ["O", 0.3515, 0.0625, 0.7739], ["Zr", 0.4142, 0.8776, 0.7562], ["O", 0.4231, 0.1583, 0.2287], ["O", 0.2733, 0.6832, 0.128], ["Zr", 0.4704, 0.1952, 0.3915], ["O", 0.0303, 0.9101, 0.4526]]}, "run_times": ["r²SCAN and HSE06 on the channel's crystal in our DFT code (8 atoms): 26 s on 16 vCPUs (Intel Xeon).", "melt, quench and vibrations of the glass with PET-MAD, 6 runs (110 atoms): 1,661 to 1,994 s each on 4 vCPUs (AMD EPYC).", "r²SCAN relaxation of the glass in our DFT code, 6 runs (110 atoms): 145 to 671 s each on 16 vCPUs (AMD EPYC, Intel Xeon).", "levels of the glass in our DFT code, once with HSE06 and twice with dielectric-dependent PBE0, 6 runs (110 atoms): 253 to 833 s each on 16 vCPUs (AMD EPYC, Intel Xeon).", "melt and quench of the insulator on the channel with PET-MAD, 10 runs (225 atoms): 524 to 4,263 s each on 16 vCPUs (AMD EPYC, Intel Xeon).", "r²SCAN relaxation of the stack in our DFT code, 10 runs (225 atoms): 113 to 406 s each on 16 vCPUs (AMD EPYC, Intel Xeon)."]}